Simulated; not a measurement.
{"material": "amorphous Si₁₅Se₈₅", "family": "infrared chalcogenide glasses", "design": {"base": "Se", "second": "Si", "second_percent": 15, "third": null, "third_percent": 0, "fourth": null, "fourth_percent": 0}, "nominal_atomic_percent": {"Se": 85.0, "Si": 15.0}, "method": "One cell of this glass, which learned potentials quenched from the melt and DFT then relaxed. One cell's values scatter about the glass's. The melts were cooled under a load, which was chosen to bring six trial glasses near their measured densities. So fast a quench leaves more disorder than a real glass has, and the composition may really crystallise or unmix. VASP then calculated the cells in r²SCAN+rVV10 at one k-point, without spin. A cell counts as relaxed if no force is over 0.15 eV/Å. A learned potential proposes how the ions follow a strain or a field, and directions in which it slides are pinned. That can leave one cell's modulus a fifth too high. The moduli are Voigt's averages, an upper bound. Neighbours are counted within 0.4 Å of the sum of their covalent radii but not across four-membered rings, and their means are over the atoms. The mean bond length averages each kind of bond's median. The formation energy is from the elements' crystals and molecules, whose runs had their own cutoff and k-meshes, with no correction. The electrons' responses are plain r²SCAN's. The spectrum is of independent electrons on a finer mesh, with the empty bands raised by HSE06's shift. Tauc's line is fitted where α is 100,000 to 400,000 per cm. The index is at 1550 nm, from that spectrum alone. The index leaves out the defects' absorption, below the Tauc gap or under 0.25 eV in r²SCAN. A nearly gapless cell's index can be a fifth from the others'.", "check_against_measurements": {"summary": "Against measurements on chalcogenide films and glasses, this method's mean error, and its root-mean-square error in a change, were: density 3% low and 4% (32 cases, and 1 with no value); Young's modulus 14% low and 20% (32 cases); index 7% high and 11% (18 cases); dielectric constant κ 4% high and 24% (8 cases, and 2 with no value); Tauc gap 22% low and 29% (27 cases). Over amorphous materials of all sorts, they were 1% high and 2% for 50 bond lengths, and 1% high and 13% for 53 coordination numbers. Between like materials the Tauc gap did no better than predicting no change. There were too few cases to judge dielectric constant κ. No formation energy or thermal conductivity was compared.", "properties": {"density": {"bar": "met", "least_change_taken_as_resolved": "10%"}, "Young's modulus": {"bar": "missed, with an error in a change of 20%, against a bar of 13% and 44% for predicting no change", "least_change_taken_as_resolved": "22%"}, "refractive index": {"bar": "missed, with an error in a change of 11%, against a bar of 3.5% and 22% for predicting no change", "least_change_taken_as_resolved": "13%"}, "mean bond length": {"bar": "missed, with an error in a change of 2.7% among films, against a bar of 2% and 22% for predicting no change", "least_change_taken_as_resolved": "4%"}, "mean coordination number": {"bar": "missed, with an error in a change of 13% (15% among films), against a bar of 10% and 69% for predicting no change", "least_change_taken_as_resolved": "17%"}}, "failed": {"Tauc gap, between like materials": "an error in a change of 29%, against a bar of 9% and 24% for predicting no change"}}, "atoms_in_the_cell": {"Se": 85, "Si": 15}, "density_g_per_cm3": 3.729, "youngs_modulus_gpa": 10.853, "mean_coordination": 2.3, "mean_bond_length_angstrom": 2.325, "formation_energy_ev_per_atom": -0.132, "static_dielectric_constant": 6.437, "refractive_index": 2.31, "tauc_gap_ev": 1.772, "bulk_modulus_gpa": 8.816, "shear_modulus_gpa": 4.191, "electronic_dielectric_constant": 5.381, "hse06_gap_between_levels_at_gamma_ev": 2.048, "failures": [], "structure_from_the_learned_potential": {"cubic_cell_side_angstrom": 14.538, "positions_angstrom": {"Se": [[3.163, 1.369, 0.564], [10.647, 1.281, 7.408], [7.699, 5.142, 12.773], [13.529, 9.351, 5.395], [1.712, 6.403, 3.339], [8.695, 5.949, 9.227], [1.905, 8.911, 12.078], [6.194, 7.192, 1.074], [13.31, 10.579, 13.061], [7.871, 3.153, 13.903], [10.994, 8.316, 10.895], [14.514, 0.905, 12.25], [2.342, 3.075, 6.552], [9.722, 0.162, 2.059], [2.384, 3.398, 10.768], [4.413, 2.695, 7.575], [3.539, 13.621, 12.636], [1.856, 12.665, 14.099], [3.398, 6.508, 6.584], [7.05, 0.315, 7.467], [14.087, 8.892, 11.686], [13.68, 5.528, 1.332], [11.886, 13.983, 6.457], [8.633, 9.907, 0.633], [4.942, 1.658, 3.84], [13.711, 2.517, 8.8], [13.628, 3.746, 4.72], [11.159, 7.88, 2.936], [2.415, 7.806, 1.621], [5.431, 4.875, 12.014], [6.481, 7.632, 6.574], [10.227, 3.404, 10.092], [9.794, 12.702, 3.18], [3.194, 2.593, 2.573], [4.566, 11.549, 7.146], [5.898, 10.863, 11.335], [5.442, 1.265, 10.716], [7.234, 3.88, 5.375], [4.519, 7.645, 9.649], [3.356, 6.241, 0.144], [13.152, 4.465, 12.009], [1.997, 0.283, 9.23], [12.5, 10.443, 7.191], [5.27, 5.407, 9.773], [6.333, 3.714, 1.158], [10.229, 11.876, 11.237], [11.753, 1.856, 14.465], [12.461, 0.228, 4.365], [1.519, 9.622, 8.207], [10.661, 4.152, 2.47], [3.862, 12.058, 10.954], [1.548, 5.57, 13.381], [13.248, 11.123, 3.785], [8.434, 9.704, 4.354], [14.41, 10.157, 2.045], [6.245, 8.851, 8.594], [4.321, 13.427, 5.701], [13.489, 1.756, 1.57], [1.491, 13.59, 3.155], [4.907, 10.387, 0.128], [10.387, 6.726, 14.239], [3.723, 5.796, 4.398], [2.668, 10.272, 4.427], [14.427, 1.537, 4.648], [7.926, 6.771, 2.621], [8.352, 2.106, 4.229], [7.525, 0.299, 1.136], [12.575, 5.935, 8.577], [9.137, 0.076, 8.636], [1.625, 5.144, 7.34], [13.874, 12.336, 10.007], [0.938, 12.706, 6.656], [8.568, 11.272, 6.08], [9.16, 5.312, 5.452], [10.189, 8.245, 7.075], [11.546, 12.696, 9.48], [2.03, 6.717, 11.377], [5.293, 9.061, 12.69], [6.188, 9.952, 3.622], [5.779, 13.986, 9.219], [12.75, 9.441, 0.504], [10.88, 1.504, 11.369], [4.684, 12.709, 2.1], [9.225, 9.899, 10.577], [8.259, 13.29, 4.933]], "Si": [[2.419, 10.979, 6.612], [14.442, 11.261, 8.074], [12.899, 3.743, 2.544], [6.517, 9.421, 1.404], [8.493, 6.72, 7.079], [12.732, 2.271, 12.504], [10.652, 7.116, 9.001], [3.312, 12.408, 3.889], [12.416, 4.073, 9.883], [11.504, 6.06, 1.57], [0.762, 1.851, 10.329], [9.453, 7.939, 1.406], [3.575, 1.897, 9.548], [2.792, 13.764, 1.303], [6.806, 1.98, 2.529]]}}, "structure_relaxed_by_dft": {"cubic_cell_side_angstrom": 14.7, "positions_angstrom": {"Se": [[3.728, 1.144, 0.574], [10.513, 2.208, 7.1], [7.867, 5.05, 12.999], [12.458, 10.164, 4.857], [1.805, 6.44, 3.271], [9.004, 5.586, 9.352], [1.859, 9.234, 11.813], [6.453, 7.047, 1.08], [13.401, 10.773, 13.121], [8.089, 3.004, 14.021], [11.009, 8.305, 11.076], [0.26, 0.654, 12.304], [2.287, 3.803, 6.745], [9.917, 14.587, 2.226], [2.31, 3.429, 10.754], [4.382, 2.944, 7.512], [3.544, 13.771, 12.675], [2.12, 12.681, 14.281], [3.226, 7.431, 6.54], [6.969, 0.779, 7.371], [14.19, 9.305, 11.525], [14.011, 5.454, 1.284], [11.634, 0.099, 6.771], [8.855, 9.841, 0.886], [5.231, 1.565, 3.916], [13.733, 2.347, 9.034], [14.026, 3.964, 4.771], [11.469, 7.702, 2.955], [2.443, 7.995, 1.636], [5.552, 4.974, 12.387], [6.717, 7.06, 6.735], [10.503, 3.282, 10.833], [9.935, 12.694, 3.544], [3.497, 2.402, 2.542], [3.85, 11.626, 7.5], [6.082, 11.028, 11.57], [5.395, 1.392, 10.669], [7.51, 3.803, 5.217], [4.796, 7.613, 9.831], [3.497, 6.588, 0.085], [13.622, 4.204, 12.362], [2.065, 0.345, 9.064], [11.834, 11.359, 6.774], [5.341, 5.328, 10.106], [6.646, 3.547, 1.195], [10.093, 11.864, 11.301], [12.391, 1.453, 0.155], [12.61, 0.536, 4.728], [0.527, 9.776, 7.806], [11.069, 3.946, 2.426], [4.065, 12.164, 11.072], [1.73, 5.875, 13.428], [13.179, 11.776, 3.205], [8.342, 9.669, 4.604], [14.519, 10.338, 1.967], [6.585, 8.518, 8.588], [4.135, 13.404, 5.953], [14.076, 1.642, 1.836], [1.627, 13.826, 3.096], [5.108, 10.356, 0.199], [10.604, 6.65, 14.447], [3.743, 6.324, 4.616], [2.403, 10.411, 4.45], [14.616, 1.717, 5.175], [8.143, 6.627, 2.689], [8.665, 1.941, 4.218], [7.758, 0.058, 1.212], [12.844, 5.846, 9.097], [8.89, 1.632, 8.602], [1.874, 5.78, 7.778], [13.481, 12.705, 9.748], [0.512, 13.021, 6.47], [8.252, 11.266, 6.265], [9.488, 5.144, 5.441], [10.441, 8.027, 7.282], [11.136, 12.994, 9.533], [2.083, 6.973, 11.373], [5.376, 9.177, 12.826], [6.149, 9.679, 3.674], [6.05, 14.353, 9.175], [13.035, 9.452, 0.352], [11.308, 1.27, 11.805], [4.82, 12.651, 2.359], [9.224, 9.833, 10.595], [8.345, 13.386, 5.197]], "Si": [[1.827, 11.165, 6.556], [13.888, 11.662, 7.735], [13.334, 3.681, 2.59], [6.68, 9.286, 1.471], [8.833, 6.397, 7.206], [13.225, 2.002, 12.844], [10.833, 6.947, 9.261], [3.26, 12.485, 4.008], [12.656, 3.914, 10.298], [11.8, 5.915, 1.542], [0.81, 1.746, 10.36], [9.69, 7.818, 1.516], [3.559, 2.033, 9.447], [3.074, 13.773, 1.348], [7.083, 1.803, 2.557]]}}, "run_times": ["melt and quench on a learned NEP in LAMMPS, and an anneal on PET-MAD-S 1.6, 6 runs (100 atoms): 1,181 to 1,226 s each on 4 vCPUs (AMD EPYC).", "r²SCAN+rVV10 relaxation in VASP, 6 runs (100 atoms): 349 to 1,732 s each on 16 vCPUs (AMD EPYC, Intel Xeon).", "r²SCAN response to a field in VASP, 3 runs (100 atoms): 1,344 to 3,631 s each on 16 vCPUs (AMD EPYC, Intel Xeon).", "r²SCAN+rVV10 force constants in VASP, 3 runs (100 atoms): 636 to 708 s each on 16 vCPUs (AMD EPYC).", "r²SCAN+rVV10 elastic constants in VASP, 5 runs (100 atoms): 890 to 1,360 s each on 16 vCPUs (AMD EPYC, Intel Xeon).", "HSE06 levels in VASP, 4 runs (100 atoms): 193 to 267 s each on 16 vCPUs (AMD EPYC, Intel Xeon).", "r²SCAN optical spectrum in VASP, 4 runs (100 atoms): 373 to 891 s each on 16 vCPUs (AMD EPYC, Intel Xeon).", "r²SCAN response to a field in VASP, with no result: 6,404 s on 16 vCPUs (AMD EPYC).", "r²SCAN+rVV10 elastic constants in VASP, with no result: 1,311 s on 16 vCPUs (AMD EPYC)."]}